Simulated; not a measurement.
{"step": "Al(CH3CH(CH2)CH3)3Cl* + Cu* → Al(CH3CH(CH2)CH3)2Cl* + Cu(CH3CH(CH2)CH3)*", "abbreviations": {"CH3CH(CH2)CH3": "isobutyl, C4H9"}, "face": "η₂-CuAl(001)", "about": "Part of a network of reactions for the thermal atomic layer deposition of CuAl on itself. The slab was cut from the crystal at rev-vdW-DF2's lattice (a = 12.064, b = 4.085, c = 6.914 Å), and is 11.3 Å thick, with its lowest 70% of atoms held and Al and Cu outermost. That cell is monoclinic, with β = 124.9°. In rev-vdW-DF2 it had the lowest surface energy of 43 endings of 6 low-index faces that aren't polar, each in its smallest cell, at chemical potentials midway between those of the film's equilibria with its two neighbouring solids. In rev-vdW-DF2's tests of this slab with Cl, CO and an adatom, a finer k-mesh than the energies' moved an energy of adsorption by up to 0.02 eV (1.6%), a wider cell (where the site was the same) by 0.01 eV (1.1%), and more held layers by 0.05 eV (3.6%), where the percentages are of those energies' mean size. The film is taken to be this form of the crystal, though it may grow in another, or be amorphous.", "method": "Plane-wave PAW DFT in our DFT code. rev-vdW-DF2 made the structures and vibrations, from starts that learned potentials proposed, and r²SCAN+rVV10, optB88-vdW and RPBE are single points on those structures. optB88-vdW is close kin to rev-vdW-DF2, so their agreement shows little, and RPBE has no dispersion, so it binds large fragments too weakly. A star marks what is adsorbed. Each fragment is alone in its cell on a clean face, where a film that grows is crowded and rough. Energies are electronic, with no zero-point energy unless they say so. The slab is Al72Cu66, with its lowest 96 atoms held, in a cell of 1.48 nm² by 32.5 Å, with a dipole correction. Its k-mesh is 2×2 shifted for structures and 3×3 shifted for energies, which are extrapolated from a Gaussian smearing of 0.2 eV. Each energy had a search for lower electronic states. rev-vdW-DF2's also tested for a magnet, and the other methods have spin only where it found one. Wavenumbers are with the slab held still, so by the reduced mass the stretch of a bond to one of its atoms is too low, by up to about half where that atom is much the lighter. Reactants and products are each at their lowest found, and apart, from runs that aren't among those timed here. Atoms count as bonded within 1.22 times the sum of their covalent radii plus 0.1 Å, and hollows of different stacking aren't told apart.", "search": "The learned potential PET-MAD began 36 scans and 80 guesses with the bonds half made, and refined the lowest, which it also tried at 24 other places. Another learned potential climbed from 32 copies of the lowest tops. DFT tried 3 of the lowest paths, and a lower one may exist. Moves between sites and conformers are taken to be faster than the step. One calculator jumped between all these structures, which is the likely cause of any warning on its trajectory's energy.", "known_errors": ["Against 15 barriers of small molecules on Ru, Rh, Ir and NiAl, derived from measurements (three are those of functionals that match molecular beams, one of them RPBE), the mean absolute error was 0.41 eV (46% of the mean size) in rev-vdW-DF2, 0.50 (55%) in r²SCAN+rVV10, 0.35 (39%) in optB88-vdW and 0.16 (18%) in RPBE. On average rev-vdW-DF2 put the 7 from the gas 0.56 eV (77%) too low, the 5 splittings on the surface 0.29 eV (31%) too low and the 3 recombinations 0.28 eV (22%) too high. In rev-vdW-DF2, 29 differences between them of over 0.2 eV (0.87 on average) were 58% off, and 86% had the right sign. So rev-vdW-DF2 missed our pass mark (0.2 eV and 25%, with differences under 50% off and 85% right in sign). RPBE met it. Trends between faces are barely tested. No measured case had a halogen, a precursor or a large ligand, or was on Mo or a silicide.", "In all 26 whole reactions that were checked against tabulated enthalpies (of metal halides, carbonyls and RuO₄), all four methods put the way from the gaseous precursor to the film too far uphill, by a mean 1.6 to 1.9 eV a molecule (47% to 57% of the mean size). Their spread doesn't show this error, and how it's shared among the steps is unknown.", "A random 162 steps were searched again on PET-MAD alone, about three times as hard and from another seed. In rev-vdW-DF2 its top was over 0.1 eV lower (about 14% of a typical barrier) in 24, and that much higher in 11. Only 10 of the lower ones were converged saddles that lead to the products, and those were at most 0.5 eV lower.", "As a test of the program alone, VASP made r²SCAN+rVV10 single points on the same structures for 1099 steps of smaller fragments without spin. Its barriers differed from our DFT code's by a mean 0.004 eV (0.6% of their mean size), and by at most 0.03."], "outcome": "On the lowest proposed path DFT couldn't converge this step's saddle, so the barrier is only an estimate, which may be too high or too low. The top is no stationary point: DFT relaxed it with its reacting coordinates held where PET-MAD's path was highest, and with springs on any other bond within the adsorbate that was about to part. ", "reaction_energy_eV": {"rev-vdW-DF2": -0.87, "r²SCAN+rVV10": -1.04, "optB88-vdW": -0.76, "signs": "agree"}, "in_rev-vdW-DF2": {"apart": {"Al(CH3CH(CH2)CH3)3Cl*": "C to 1 Al; Cl to 1 Al", "Cu*": "Cu to 3 Al and 2 Cu", "Al(CH3CH(CH2)CH3)2Cl*": "Al to 1 Al and 1 Cu; Cl to 1 Al", "Cu(CH3CH(CH2)CH3)*": "Cu to 3 Al and 2 Cu; C to 1 Al"}, "at_the_top": {"bonds_to_the_slab_Å": {"Cl41–Al(s)": [2.43], "Cu42–Cu(s)": [2.5, 2.53], "Cu42–Al(s)": [2.52, 2.52, 2.58]}, "own_bonds_Å": {"Al1–C2": 1.97, "C2–C5": 1.54, "C5–C7": 1.53, "C5–C11": 1.53, "Al1–C15": 1.97, "C15–C18": 1.54, "C18–C20": 1.53, "C18–C24": 1.53, "C28–C31": 1.54, "C31–C33": 1.53, "C31–C37": 1.53, "Al1–Cl41": 2.28, "C28–Cu42": 1.95}, "bader_charge_e": -0.88, "bader_charges_e": {"Al1": 2.19, "C2": -0.7, "C5": 0.1, "C7": 0.01, "C11": 0.02, "C15": -0.7, "C18": 0.08, "C20": 0.02, "C24": 0.01, "C28": -0.25, "C31": 0.09, "C33": 0.02, "C37": 0.02, "Cl41": -0.89, "Cu42": -0.35}, "work_function_eV": {"clean": 4.1, "with_it": 3.76}, "d_band_centre_of_the_bonded_atoms_when_clean_eV": -3.66, "largest_move_of_a_slab_atom_Å": 0.19}}, "notes": ["Whatever has over nine atoms other than H is in a wider cell than the rest. Each energy is taken against its own cell's clean slab."], "run_times": ["a search for a fragment's poses with the learned potential PET-MAD (179 atoms): 1,495 s on 16 vCPUs (AMD EPYC).", "a search for a step's saddles with the learned potential PET-MAD (180 atoms): 7,847 s on 16 vCPUs (AMD EPYC).", "rev-vdW-DF2 search for a saddle and its ends in our DFT code, with the learned potential PET-MAD choosing the steps, 2 runs (180 atoms): 550 to 10,673 s each on 16 vCPUs (AMD EPYC, Intel Xeon).", "rev-vdW-DF2 relaxation of a slab in our DFT code (138 atoms): 83 s on 16 vCPUs (AMD EPYC).", "rev-vdW-DF2 single point on a slab in our DFT code, with a search for lower electronic states, 3 runs (138 to 180 atoms): 90 to 1,239 s each on 16 vCPUs (AMD EPYC, Intel Xeon).", "r²SCAN+rVV10 single point on a slab in our DFT code, with a search for lower electronic states, 2 runs (138 to 180 atoms): 339 to 931 s each on 16 vCPUs (AMD EPYC, Intel Xeon).", "optB88-vdW single point on a slab in our DFT code, with a search for lower electronic states, 2 runs (138 to 180 atoms): 143 to 152 s each on 16 vCPUs (AMD EPYC).", "RPBE single point on a slab in our DFT code, with a search for lower electronic states, 2 runs (138 to 180 atoms): 117 to 176 s each on 16 vCPUs (AMD EPYC).", "searches for saddles and their ends with a learned potential, and not DFT (180 atoms): 40 s on one shared H100.", "rev-vdW-DF2 force constants of an adsorbate by finite differences in our DFT code, 7 runs (180 atoms): 1,323 to 4,371 s each on 16 vCPUs (AMD EPYC, Intel Xeon)."]}